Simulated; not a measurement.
{"formula": "BeSiN2", "space_group": "Pna2_1", "property": "refractive index and optical absorption", "method": {"name": "r²SCAN by independent particles, moved to HSE06's gap, without excitons, local fields, phonons or spin–orbit coupling", "program": "dft", "known_error": "In our tests on 54 crystals with direct gaps over 1.2 eV, it missed the refractive index measured below the gap by 3% on average, while Abbe numbers were about a quarter too high, and absorption near the edge was often only half the measured."}, "notes": ["The onsets share the error of HSE06's gap. In our tests on 19 crystals other than halides to which it gave over 6 eV, HSE06 missed the measured gap, mostly an edge of absorption, by 0.65 eV on average, and was usually too narrow.", "Coordinates of k are in the reciprocal axes of the conventional cell.", "The remaining notes are on the crystal's structure and ground state.", "The gap in r²SCAN is typically 20 to 30% too narrow, by our tests."], "structure": {"cell": {"a": 4.971, "b": 5.741, "c": 4.673}, "sites": [["Be", "4a", 0.083, 0.1252, 0], ["Si", "4a", 0.0851, 0.625, -0.0003], ["N", "4a", 0.0847, 0.1281, 0.3795], ["N", "4a", 0.079, 0.6221, 0.374]], "relaxed_in": "r²SCAN", "starting_structure": "a measured one from the Crystallography Open Database"}, "values": {"refractive_index_at_long_wavelengths": 2.02, "electronic_permittivity": 4.09, "refractive_index_at_589_nm": 2.05, "refractive_index_at_589_nm_by_polarisation": {"along a": 2.04, "along b": 2.03, "along c": 2.07}, "birefringence_at_long_wavelengths": 0.033, "birefringence_at_589_nm": 0.036, "abbe_number": 59, "onset_of_direct_absorption_at_1_per_μm_eV": 7.46, "onset_above_band_gap_eV": 0.96, "onset_of_direct_absorption_at_10_per_μm_eV": 7.84, "direct_absorption_at_589_nm_per_μm": 0, "efficiency_of_an_ideal_solar_cell_0.5_μm_thick_by_direct_absorption_percent": 0.0}, "ground_state": {"method": "r²SCAN", "program": "dft", "energy_above_hull_meV_per_atom": 0, "magnetic_order": "none"}, "notes_on_the_results": {"notes": ["Every transition is moved up by 0.71 eV, which makes the least direct gap 6.67 eV, as in HSE06. The band gap in HSE06 is 6.50 eV, and without phonons nothing is absorbed between the two.", "The transition across r²SCAN's least direct gap, at a point near k = (0, 0.28, 0), is weak: its Kane energy 2|p|²/m is 0.02 eV, as a mean over polarisations (0.00 along a, 0.02 along b and 0.03 along c). The first transition at that point whose mean Kane energy is 1 eV or more lies 1.81 eV higher.", "Direct absorption that is under 1 per μm, but can still matter in a thick piece, begins at the least direct gap of 6.67 eV.", "Some polarisation reaches 1 per μm at 7.34 eV, and at 7.52 eV all of them do, a spread of 0.18 eV. By axis, it is first reached at 7.50 eV along a, 7.52 eV along b and 7.34 eV along c.", "Up to 14 eV, the mean ε₂, smoothed, has a peak of 8.0 at 10.4 eV."]}, "run_times": {"this_property": ["HSE06 single point with band energies (16 atoms, 54 k-points, bands at 3 k-points): 19 s on 16 vCPUs (AMD EPYC).", "r²SCAN single point with independent-particle optics, 2 runs (16 atoms, 120 k-points): 7 s (1 k-point for the optics, 27 empty bands) and 58 s (38 empty bands) on 4 vCPUs (AMD EPYC).", "Together these used 9.4 vCPU-minutes."]}}